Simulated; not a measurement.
{"material": "amorphous Ta₅₀Ti₂₄La₁₅Nb₁₁ oxide", "nominal_atomic_percent": {"La": 4.64, "Nb": 3.41, "O": 69.04, "Ta": 15.48, "Ti": 7.43}, "how_its_cells_were_made": "The learned potential PET-MAD-S 1.6 cooled 6 melts of about 102 atoms (starting temperature 4100 to 4500 K) at 89 to 98 K/ps, with its pressure corrected to DFT's, to 45% of their starting temperature, and then to 300 K in a few ps. VASP, in r²SCAN+rVV10 without spin, then relaxed each glass's atoms and volume at 0 K. Springs kept the hot anions from pairing. So fast a quench leaves more disorder than a real glass has, and the composition may really crystallise or unmix.", "cell": "Number 6 of 6. One cell's values scatter about the glass's.", "atoms_in_the_cell": {"La": 4, "Nb": 4, "O": 70, "Ta": 16, "Ti": 7}, "structure": {"method": "A learned potential's quench, last relaxed in r²SCAN+rVV10 by our DFT code.", "cubic_cell_side_angstrom": 11.101, "positions_angstrom": {"La": [[8.04, 5.42, 0.11], [2.51, 2.34, 0.07], [3.08, 6.3, 5.39], [6.69, 0.75, 1.16]], "Nb": [[6.15, 3.82, 6.49], [3.16, 6.31, 1.38], [0.33, 6.91, 8.19], [4.76, 4.82, 9.49]], "O": [[0.73, 10.4, 4.8], [2.91, 1.75, 6.79], [3.38, 0.99, 4.39], [8.91, 10.67, 7.58], [4.53, 9.04, 8.03], [4.47, 6.21, 8.14], [7.71, 1.14, 10.13], [4.86, 10.78, 2.59], [6.77, 0.03, 5.43], [5.34, 2.12, 5.54], [7.1, 8.79, 4.03], [7.59, 2.18, 6.83], [0.83, 2.2, 3.91], [0.74, 6.62, 6.32], [5.98, 0.22, 8.36], [10.64, 8.08, 9.47], [9.4, 9.41, 2.72], [6.75, 1.44, 3.4], [2.06, 7.61, 8.41], [0.23, 1.7, 0.51], [4.99, 10.95, 10.96], [4.85, 2.26, 1.09], [5.81, 4.63, 11.07], [1.13, 6.29, 0.92], [0.58, 3.74, 1.94], [6.88, 5.58, 6.69], [10.02, 8.87, 5.65], [4.13, 3.46, 3.55], [4.56, 10.08, 5.24], [3.45, 3.63, 9.4], [2.52, 8.53, 5.47], [8.96, 7.78, 0.64], [2.46, 0.11, 0.87], [4.72, 5.89, 2.33], [9.49, 1.91, 8.69], [0.67, 10.57, 7.63], [4.44, 4.35, 6.06], [0.2, 1.56, 6.39], [0.83, 2.54, 9.01], [3.64, 9.11, 10.35], [7.4, 3.76, 4.89], [8.73, 5.05, 8.76], [0.01, 7.53, 3.54], [9.52, 5.26, 2.2], [6.0, 3.72, 8.37], [6.95, 4.06, 2.26], [3.8, 6.4, 10.54], [1.96, 3.87, 5.65], [0.49, 8.99, 1.11], [10.19, 3.83, 6.8], [8.72, 6.34, 4.68], [3.28, 4.33, 1.0], [11.02, 0.24, 2.54], [0.4, 5.24, 8.97], [7.04, 6.83, 9.5], [7.2, 8.38, 7.07], [6.79, 9.41, 1.27], [2.88, 0.51, 9.11], [8.96, 1.73, 1.37], [9.65, 3.53, 10.6], [10.98, 5.03, 4.41], [9.63, 6.97, 7.28], [2.28, 9.68, 2.96], [9.8, 10.66, 10.65], [2.19, 5.87, 3.17], [7.35, 6.54, 2.41], [5.14, 7.44, 5.36], [9.42, 2.73, 3.83], [3.48, 8.13, 1.56], [9.3, 0.53, 5.06]], "Ta": [[1.48, 1.23, 7.81], [0.24, 9.5, 2.91], [10.16, 3.83, 8.71], [7.77, 0.86, 8.21], [6.12, 8.93, 5.59], [0.39, 5.57, 2.46], [3.74, 10.02, 1.22], [5.02, 3.94, 1.94], [10.45, 10.61, 6.2], [0.22, 3.37, 5.28], [9.68, 1.5, 10.7], [4.41, 10.54, 9.19], [7.88, 1.77, 4.85], [10.71, 2.07, 2.43], [7.86, 8.39, 2.29], [7.78, 6.72, 7.83]], "Ti": [[10.29, 7.04, 5.23], [3.52, 2.69, 5.17], [5.24, 0.52, 4.35], [10.22, 8.91, 11.02], [2.64, 10.06, 4.71], [8.11, 5.1, 3.39], [3.73, 7.64, 9.06]]}}, "density": {"method": "The volume that VASP's r²SCAN+rVV10 gave after the learned potential's quench.", "known_error": "It was 4% from the measured density (root mean square) in 45 oxide glasses and dense films.", "g_per_cm3": 6.41}, "thermal_conductivity": {"method": "Calculated by the harmonic theory of Allen and Feldman, in r²SCAN+rVV10 without spin, by our plane-wave PAW DFT code. That relaxed the cell's atoms again at its volume, to 0.003 eV/Å, and found its force constants by perturbation theory, at 500 eV and Γ. They were interpolated to 4×4×4 wavevectors, with the long-ranged forces of the Born charges. A mode's diffusivity sums its couplings to the others by the heat flux, and we gave that sum's delta function a Gaussian's standard deviation of 1.1 meV, which is four spacings of the lower half of the modes. The modes have Bose–Einstein statistics, and the structure is frozen at every temperature. Anharmonicity, the long free paths of sound waves, any electrons' heat and a film's interfaces are left out.", "known_error": "It usually reads low, and it failed its check on films. For about 55 bulk oxide glasses at room temperature, it gave a median 0.8 of the measured value, and 0.65 to 1.1 for eight in ten. About a quarter of those were measured as diffusivities, which we multiplied by our own heat capacities. For 19 oxide and nitride films the median was 0.8 too, but that range was 0.5 to 1.6, and it predicted the changes between one laboratory's films no better than assuming none. In–Zn and In–Ga–Zn oxides read 0.45 to 0.75, and no oxide of Hf or Zr could be checked. Other temperatures are nearly unchecked, and the cold values can be much lower still, as Si₃N₄'s was at 100 K.", "cautions": ["Some of these results are doubtful; see the notes after them."], "at_300_k_w_per_m_k": 0.815, "along_x_y_and_z_at_300_k_w_per_m_k": [0.789, 0.862, 0.793], "by_temperature_w_per_m_k": {"100 K": 0.44, "150 K": 0.583, "200 K": 0.685, "250 K": 0.76, "300 K": 0.815, "400 K": 0.886, "500 K": 0.927, "600 K": 0.952}, "notes_on_the_results": {"cautions": ["In this cell, some interpolated modes away from Γ are imaginary, and are left out."]}}, "dielectric_response": {"method": "Perturbation theory in r²SCAN+rVV10 by our DFT code, on a shifted 2×2×2 mesh, with the ions' part from the harmonic modes at Γ. One soft mode can dominate that part in a cell.", "known_error": "These weren't themselves checked against measurements. In 356 oxide cells both constants were a median 2% above those of a method in VASP, whose static constant erred by about 25% against measured oxides. That one was 1.6 to 1.8 times too high for five of nine films with much La or Zr, and only 0.4 to 0.6 of the four highest measured constants, those of Nb₂O₅, SrTa₂O₆, LaLuO₃ and a bismuth borate.", "electronic_dielectric_constant": 4.57, "static_dielectric_constant": 29.5, "mean_born_charges_e": {"La": 4.68, "Nb": 6.09, "O": -2.54, "Ta": 6.17, "Ti": 5.14}}, "run_times": ["r²SCAN+rVV10 relaxation, perturbation theory with a field and Allen–Feldman sums in our DFT code (101 atoms): 625 s on 16 vCPUs (AMD EPYC)."]}